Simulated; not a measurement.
{"formula": "BaMn(SeO4)2", "space_group": "R-3", "property": "lattice thermal conductivity", "of": {"temperature_K": 600}, "method": {"name": "the phonons' Boltzmann equation with three-phonon, four-phonon and isotope scattering but none by spins, and wave-like tunnelling between branches, on forces from r²SCAN+U", "program": "The DFT code, phono3py 4.13 and FourPhonon 1.3, with our own scripts for the force constants", "known_error": "In our test of r²SCAN near 300 K on 7 crystals with such strongly damped phonons, it was typically a factor of 1.4 from the measured value, and mostly too low. None of those was a metal or a magnet, or held hydrogen."}, "notes": ["The crystal is taken as perfectly ordered, and any mixing of its elements on one kind of site, as in a solid solution, would usually lower the conductivity, and greatly if their masses differ widely.", "The conductivity is a mean over directions, for the perfect lattice as it is at 0 K, whether or not that survives to this temperature.", "The force constants were fitted to the forces in 118 randomly displaced supercells, with Born charges found by perturbation theory with PBEsol+U, on the crystal as relaxed in that, with a U of 3.9 eV on Mn.", "The forces are those of the ferromagnetic state that was calculated, at 0 K. Heat that the spins carry is left out, and so is their scattering of phonons. That scattering would lower the lattice's part, above all where the spins are disordered. In our test at 300 K, MnF₂, MnO and MnTe, and NiO and Fe₂O₃ with a U, came out at 0.7 to 1.4 times their measured conductivities, but Cr₂O₃ at 3.4 times.", "The strongest bonds set the cubic forces' share, which says little of a loosely held atom.", "The carriers' medians are weighted by the heat that each mode carries, and that of the free path needn't be the product of the other two. These medians follow whichever modes still carry the heat, so more scattering can raise them.", "Branches are counted from the lowest at each wavevector.", "The phonons' mesh has 729 wavevectors, and a listed mode's share of the heat is that of all its equivalent wavevectors together. The modes nearest Γ also stand for the longer waves that the mesh misses, so their shares, and those of the lowest frequencies, depend on the mesh. The four-phonon rates are sampled at random, so the lifetime and share of a mode that is scattered mostly that way can be far off.", "Tunnelling between branches is in the conductivity, and is left out of the shares of the heat and of the medians.", "An element's sites are numbered in the order in which the structure lists them.", "The heat capacity and the diffusivity too are the vibrations' alone.", "Wavevectors q are in the reciprocal axes of the conventional cell.", "The remaining notes are on the crystal's structure and ground state.", "In our tests on oxides of divalent Mn or Ni, the gap in r²SCAN with a U was mostly too narrow, by up to 1.8 eV.", "r²SCAN+U can choose the wrong magnetic order, or give one to a crystal that really has none."], "caution": "Some of these results are doubtful; see the notes after them.", "values": {"conductivity_W_per_m_K": 1.1, "conductivity_by_axis_W_per_m_K": {"a": 1.2, "b": 1.2, "c": 0.98}, "isotopically_pure_conductivity_W_per_m_K": 1.1, "conductivity_in_100_nm_grains_W_per_m_K": 1.1, "conductivity_by_axis_within_one_100_nm_grain_W_per_m_K": {"a": 1.1, "b": 1.1, "c": 0.91}, "frequency_below_which_heat_is_carried_in_100_nm_grains_cm-1": {"50%": 54, "90%": 173}, "percent_of_heat_by_the_lowest_three_branches_in_100_nm_grains": 63, "lattice_thermal_diffusivity_mm2_per_s": 0.42, "isochoric_heat_capacity_MJ_per_m3_K": 2.65, "heat_carriers": {"median_free_path_nm": 4.2, "median_speed_km_per_s": 2.1, "median_lifetime_ps": 1.6, "percent_of_heat_capacity_that_carries_half_the_heat": 1.1}, "frequency_below_which_heat_is_carried_cm-1": {"50%": 48, "90%": 162}, "percent_of_heat_by_frequency_cm-1": {"0 to 25": 19, "25 to 50": 32, "50 to 75": 16, "75 to 100": 11, "100 to 125": 6, "125 to 150": 4, "150 to 175": 3, "175 to 200": 2, "200 to 225": 1, "225 to 250": 1, "over 250": 5}, "percent_of_heat_by_branch": {"1": 24, "2": 22, "3": 21, "4": 6, "5": 5, "6": 4, "7 to 36": 19}, "modes_that_carry_the_most_heat": [{"branch": 3, "at": "q = (1/9, 0, 0)", "equivalent_wavevectors": 6, "frequency_cm-1": 39, "speed_km_per_s": 4.6, "lifetime_ps": 3.6, "percent_of_heat": 4.5}, {"branch": 1, "at": "q = (1/9, 0, 0)", "equivalent_wavevectors": 6, "frequency_cm-1": 22, "speed_km_per_s": 2.7, "lifetime_ps": 8.3, "percent_of_heat": 3.7}, {"branch": 2, "at": "q = (1/9, 0, 0)", "equivalent_wavevectors": 6, "frequency_cm-1": 22, "speed_km_per_s": 2.7, "lifetime_ps": 7.8, "percent_of_heat": 3.5}, {"branch": 3, "at": "q = (0, 1/9, 1/3)", "equivalent_wavevectors": 6, "frequency_cm-1": 41, "speed_km_per_s": 4.0, "lifetime_ps": 4.0, "percent_of_heat": 3.1}, {"branch": 3, "at": "q = (0, 0, 1/3)", "equivalent_wavevectors": 2, "frequency_cm-1": 18, "speed_km_per_s": 3.6, "lifetime_ps": 20, "percent_of_heat": 2.8}, {"branch": 2, "at": "q = (1/9, 0, 1/3)", "equivalent_wavevectors": 6, "frequency_cm-1": 21, "speed_km_per_s": 2.1, "lifetime_ps": 11, "percent_of_heat": 2.5}, {"branch": 1, "at": "q = (1/9, 0, 1/3)", "equivalent_wavevectors": 6, "frequency_cm-1": 19, "speed_km_per_s": 1.9, "lifetime_ps": 13, "percent_of_heat": 2.4}, {"branch": 1, "at": "q = (0, 1/9, 1/3)", "equivalent_wavevectors": 6, "frequency_cm-1": 25, "speed_km_per_s": 2.7, "lifetime_ps": 5.6, "percent_of_heat": 2.0}], "heat_capacity_weighted_anharmonic_linewidth_percent_of_frequency": 7.5, "that_linewidth_without_four_phonon_scattering_percent": 4.9, "cubic_forces_at_classical_thermal_displacements_percent_of_harmonic": 22, "four_phonon_percent_of_heat_carrying_phonons_scattering": 21, "tunnelling_percent_of_conductivity": 39}, "structure": {"cell": {"a": 5.106, "c": 22.674}, "sites": [["Ba", "3a", 0, 0, 0], ["Mn", "3b", 0, 0, 0.5], ["Se", "6c", 0, 0, 0.2447], ["O", "6c", 0, 0, 0.3176], ["O", "18f", 0.0025, 0.3107, 0.2239]], "relaxed_in": "r²SCAN+U (U = 1.7 eV on Mn)", "starting_structure": "a calculated one from the Alexandria database"}, "ground_state": {"method": "r²SCAN+U", "program": "dft", "energy_above_hull_meV_per_atom": 52, "magnetic_order": "ferromagnetic", "kind_of_order_is_decided_in_this_method": false}, "notes_on_the_results": {"notes": ["The conductivity would be 21% higher without four-phonon scattering, and unchanged in the relaxation-time approximation.", "Our own correction for the longest sound waves, which phono3py's mesh samples poorly, gives 7% of the conductivity.", "The grains' walls are taken to scatter every phonon. The conductivity in grains includes 0.44 W/(m K) of tunnelling, which was calculated again with the walls' scattering added to the modes' widths. The values by axis within one grain include tunnelling.", "Tunnelling isn't calculated again for the mean values without four-phonon scattering and with one isotope of each element, but is held at 0.44 W/(m K).", "By the fitted force constants, the lowest optical mode at Γ is 85 cm⁻¹, moving the atoms mostly perpendicular to c, with 59% of its kinetic energy on Ba and 22% on O (21% on O2); and the lowest mode of the waves that double the cell, at q = (0, 1/2, 1), is 50 cm⁻¹, with 52% of its kinetic energy on Ba, 22% on Se and 17% on O. A mode can be low because its atoms are heavy, so these shares needn't show which atom is held most loosely.", "At 600 K its phonons are strongly damped. Heat then also shifts their frequencies, which is left out, and can change the value by a third or more.", "A separate calculation of its harmonic spectrum, by frozen waves, found no imaginary mode at its own wavevectors.", "The remaining notes are on the crystal's structure and ground state.", "The magnetic order is undecided, since the lowest states are too close to rank with confidence.", "The gap depends on the order: in r²SCAN+U and on the same k-points, another state, with opposed spins and no net moment, has a gap that is 0.12 eV wider."]}, "run_times": {"this_property": ["Drawing of randomly displaced supercells: 2 s on 4 vCPUs (Intel Xeon).", "r²SCAN+U single point, 118 runs (spin-polarised): from 9 s (36 atoms, 2×2×2 k-mesh) to 23 s (60 atoms, 12 k-points) on 16 vCPUs (AMD EPYC), summing to 27 min.", "r²SCAN+U single point, 4 runs (36 atoms, 6 k-points, spin-polarised): 21 to 26 s each on 4 vCPUs (AMD EPYC), summing to 95 s.", "PBEsol+U single point, 2 runs (12 atoms, spin-polarised): 9 s (64 k-points) and 20 s (256 k-points) on 4 vCPUs (AMD EPYC).", "PBEsol+U relaxation (12 atoms, 64 k-points, spin-polarised, 6 steps): 17 s on 4 vCPUs (AMD EPYC).", "PBEsol+U single point with band energies (12 atoms, 256 k-points, bands at 68 k-points, spin-polarised): 12 s on 16 vCPUs (AMD EPYC).", "PBEsol+U single point with band energies, 2 runs (12 atoms, 256 k-points, spin-polarised): 21 s (bands at 15 k-points) and 24 s (bands at 25 k-points) on 4 vCPUs (AMD EPYC).", "PBEsol+U DFPT permittivity and Born charges with their ground state (12 atoms, 81 k-points, further k-points of its own for the field's response, spin-polarised): 22 s on 16 vCPUs (AMD EPYC).", "phono3py and FourPhonon, phonon Boltzmann transport with three-phonon scattering and randomly sampled four-phonon processes, after a fit of force constants to given forces (12 atoms, 729 three-phonon q-points): 4.2 min on 16 vCPUs (AMD EPYC).", "Together these used 8.6 vCPU-hours."]}}